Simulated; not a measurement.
{"formula": "Tl2MnCrBr6", "space_group": "I4/m", "property": "relaxed structure and formation energy", "method": {"name": "r²SCAN+U+rVV10 (U = 1.7 eV on Mn and 1 eV on Cr)", "program": "our DFT code", "known_error": "On oxides and halides with a U in our tests, it missed measured formation enthalpies by 0.03 eV per atom and volumes by 2% on average. Its competing phases and elements may have used any of our builds. Put on one zero, their energies agreed within 0.13 meV per atom in nine of ten, but about one magnetic run in fifty ended in another state."}, "notes": ["A learned potential took the relaxation's first steps, and DFT finished it. No distortion of lower symmetry was looked for, except any that an order of spins or orbitals brings, so the crystal may be unstable against one.", "The values with spin–orbit coupling rest on a further run, with no atom moved and the spins started along c. All the others leave it out. In our tests on six compounds, our DFT code and VASP differed by 0.01 eV per atom on average in the coupling's effect on the formation energy.", "The hull is built from a list of measured and predicted phases of these elements, in the same method. Most of those were relaxed by a learned potential and then loosely by DFT, which in a few left the potential's cell as it was.", "The energies of the metals with a U, and of O₂, F₂ and Cl₂, each have a shift that is fitted to measured formation enthalpies.", "A label such as Br1 counts that element's sites, in the structure's order.", "Our list of phases has no other structure of this formula, so none was compared.", "Its gap is called direct or indirect in the zone of the magnetic cell, which is twice as large as the crystal's primitive cell and folds its bands.", "In our tests on five chlorides and bromides, the gap in r²SCAN with a U was up to 1.5 eV too narrow.", "r²SCAN+U+rVV10 can choose the wrong magnetic order, or give one to a crystal that really has none.", "With a U, an order of the d orbitals can distort a crystal far more than it really does."], "caution": "Some of these results are doubtful; see the notes after them.", "values": {"formation_energy_eV_per_atom": -1.029, "energy_above_hull_meV_per_atom": 33, "band_gap_eV": 1.33, "gap_is_direct": false, "least_direct_gap_eV": 1.38, "density_g_per_cm3": 5.76, "volume_Å3_per_atom": 28.67, "magnetic_order": "antiferromagnetic", "kind_of_order_is_decided_in_this_method": true, "net_moment_μB_per_formula_unit": 0.0, "formation_energy_with_spin_orbit_eV_per_atom": -0.989, "band_gap_with_spin_orbit_eV": 1.32, "dimensions_of_bonding": 3, "is_polar": false, "nearest_neighbours_Å": {"Cr–Br": 2.54, "Mn–Br": 2.65, "Tl–Br": 3.38}, "neighbours": {"Tl": "8 Br (4 at 3.38 and 4 at 3.58 Å) [4 more Br at 4.23 Å]", "Mn": "6 Br (2 at 2.65 and 4 at 2.68 Å) [MnBr₆ octahedron]", "Cr": "6 Br (4 at 2.54 and 2 at 2.96 Å) [CrBr₆ octahedron, uneven bonds]", "Br1": "1 Mn at 2.65 Å, 1 Cr at 2.96 Å (Mn–Br–Cr 180°) and 4 Tl at 3.58 Å", "Br2": "1 Cr at 2.54 Å, 1 Mn at 2.68 Å (Cr–Br–Mn 152°) and 2 Tl at 3.38 Å"}, "lowest_mixture_of_other_formulas": [{"formula": "TlMnBr3", "space_group": "Pnma", "share_of_atoms": 0.5, "formation_energy_eV_per_atom": -1.159, "structure_is_by_analogy": true}, {"formula": "Tl4CrBr6", "space_group": "Cccm", "share_of_atoms": 0.275, "formation_energy_eV_per_atom": -0.965, "structure_is_by_analogy": true}, {"formula": "CrBr2", "space_group": "C2/m", "share_of_atoms": 0.225, "formation_energy_eV_per_atom": -0.964, "structure_is_from": "the Materials Project"}], "energy_above_that_mixture_meV_per_atom": 33}, "structure": {"cell": {"a": 7.151, "c": 11.214}, "sites": [["Tl", "4d", 0, 0.5, 0.25], ["Mn", "2a", 0, 0, 0], ["Cr", "2b", 0, 0, 0.5], ["Br", "4e", 0, 0, 0.2362], ["Br", "8h", 0.194, 0.3199, 0]], "relaxed_in": "r²SCAN+U+rVV10 (U = 1.7 eV on Mn and 1 eV on Cr)", "before_relaxation": {"source": "a calculated one from the Alexandria database", "space_group": "R-3", "cell": {"a": 7.516, "c": 18.116}, "sites": [["Tl", "6c", 0, 0, 0.2498], ["Mn", "3a", 0, 0, 0], ["Cr", "3b", 0, 0, 0.5], ["Br", "18f", 0.0004, 0.4498, 0.2499]]}}, "notes_on_the_results": {"notes": ["The crystal's relaxation began in space group R-3 with 10 atoms in the primitive cell, and didn't keep that symmetry, though it ended within 0.03 Å of some that it had lacked.", "Through its 8 Br, Tl shares edges with 6 Tl, 4 Mn and 4 Cr, and corners with 4 Tl. Through its 6 Br, Mn shares edges with 8 Tl, and corners with 6 Cr. Through its 6 Br, Cr shares edges with 8 Tl, and corners with 6 Mn.", "The formation energy is relative to hcp Tl, Mn's fitted energy, Cr's fitted energy and solid Br₂.", "Occupations of the d shells' natural orbitals, out of 1 for each spin, with U = 1 eV on Cr and 1.7 eV on Mn: Mn, majority 1.00 × 3, 0.99 × 2 and minority 0.12, 0.09, 0.03 × 3; Cr, majority 0.99 × 3, 0.97, 0.33 and minority 0.16, 0.08, 0.05, 0.04 × 2.", "The electrons with a U may settle in several states, and this is the lowest that a search found in this cell. The orbitals with a U have less symmetry than the starting structure, and the atoms were free to follow."]}, "run_times": {"relaxation_and_ground_state": ["The learned potential PET-OMat, first guess at the structure, which DFT may not use (10 atoms): 10 s on 4 vCPUs (AMD EPYC).", "Our DFT code, r²SCAN+U+rVV10 single point (10 atoms, 3×3×3 k-mesh, spin-polarised): 43 s on 4 vCPUs (Intel Xeon).", "Our DFT code, r²SCAN+U+rVV10 search for the lowest filling of the orbitals, 3 runs (spin-polarised, light settings): from 35 s (20 atoms, 4 k-points) to 5.2 min (10 atoms, 2×2×2 k-mesh) on 4 vCPUs (Intel Xeon), summing to 6.8 min.", "Our DFT code, r²SCAN+U+rVV10 single point, 5 runs (10 atoms, 3×3×3 k-mesh, spin-polarised): 24 to 32 s each on 4 vCPUs (Intel Xeon), summing to 2.4 min.", "Our DFT code, r²SCAN+U+rVV10 single point, 14 runs (spin-polarised): from 5 s (10 atoms, 48 k-points, light settings) to 44 s (20 atoms, 24 k-points, light settings) on 16 vCPUs, summing to 3.6 min.", "Our DFT code, r²SCAN+U+rVV10 relaxation, 8 runs (spin-polarised): from 16 s (10 atoms, 4×4×4 k-mesh, 2 steps) to 75 s (10 atoms, 5×5×5 k-mesh, 11 steps) on 16 vCPUs, summing to 5.1 min.", "Our DFT code, r²SCAN+U+rVV10 single point with band energies, 4 runs (20 atoms, spin-polarised): from 15 s (12 k-points, bands at 13 k-points) to 76 s (90 k-points, bands at 73 k-points) on 16 vCPUs (Intel Xeon), summing to 3.1 min.", "Our DFT code, r²SCAN+U+rVV10+SOC single point with band energies (20 atoms, 12 k-points, bands at 13 k-points): 46 s on 16 vCPUs (Intel Xeon).", "Together these used 4.0 vCPU-hours."]}}